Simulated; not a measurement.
{"formula": "Zn3AsICl2", "space_group": "Pm", "property": "orbital make-up of the electronic states", "method": {"name": "r²SCAN+rVV10, with Löwdin's projections of the states", "program": "our DFT code", "known_error": "In our tests on 61 crystals, our DFT code and VASP agreed within 0.05 eV on a centre and 1 point on a share nine times in ten, but another choice of orbitals often changes a share by 10 to 60% of itself, and typically moves a centre by 0.1 eV, or by 0.3 for an early metal's d and 0.7 for a metal's p."}, "notes": ["Our DFT code projects the states on free atoms' orbitals, made orthogonal by Löwdin's method, and our own script averages over energy, so counts and shares are approximate.", "A shell's centre is the mean energy of the middle 80% of its filled states, over all its element's atoms, and its marks are the means around their 10% and 90% points. Its count includes its share of the bonds, so a formally empty shell has one too.", "In our tests against measurement (in arXiv:1505.05245 and arXiv:2007.11150), r²SCAN put the d states of Zn and Cd 1.6 to 3.2 eV too high.", "Energies are from the valence-band top, and states are counted down to −17 eV. A shell may have gaps between its marks, so its centre is a mean and needn't be a level. Weight in a distant band can pull a mark far out, and the centre too.", "The shares of the highest filled and the lowest empty state are means over any states that are degenerate with them. Those within 0.3 eV can differ, since a flatter band nearby can outweigh that state.", "These states are calculated without spin–orbit coupling, which would split I 5p.", "The remaining notes are on the crystal's structure and ground state.", "The gap in r²SCAN+rVV10 is typically 20 to 30% too narrow, by our tests."], "caution": "Some of these results are doubtful; see the notes after them.", "values": {"filled_shells": {"Zn 3d": {"electrons_per_atom": 10.0, "centre_eV": -6.92, "lower_mark_eV": -7.3, "upper_mark_eV": -6.2}, "As 4s": {"electrons_per_atom": 1.8, "centre_eV": -10.56, "lower_mark_eV": -11.1, "upper_mark_eV": -6.3}, "As 4p": {"electrons_per_atom": 4.6, "centre_eV": -2.05, "lower_mark_eV": -5.5, "upper_mark_eV": -0.8}, "I 5p": {"electrons_per_atom": 5.5, "centre_eV": -3.03, "lower_mark_eV": -5.4, "upper_mark_eV": -1.6}, "Cl 3p": {"electrons_per_atom": 5.7, "centre_eV": -4.12, "lower_mark_eV": -6.5, "upper_mark_eV": -2.6}}, "shares_within_0.3_eV_of_the_valence_band_top_percent": {"As 4p": 81, "I 5p": 6, "Zn 3d": 5, "Cl 3p": 2, "the rest": 6}, "shares_within_0.3_eV_of_the_conduction_band_bottom_percent": {"As 4s": 11, "As 4p": 5, "Cl 3p": 5, "I 5p": 2, "the rest": 76}, "shares_of_the_highest_filled_state_percent": {"As 4p": 82, "I 5p": 7, "Zn 3d": 5, "Cl 3p": 2, "the rest": 4}, "shares_of_the_lowest_empty_state_percent": {"As 4s": 13, "Cl 3p": 4, "As 4p": 3, "I 5p": 2, "the rest": 79}}, "structure": {"cell": {"a": 6.708, "b": 4.096, "c": 6.792, "beta": 94.98}, "sites": [["Zn", "1a", 0, 0, 0], ["Zn", "1a", 0.2718, 0, 0.5125], ["Zn", "1b", 0.4528, 0.5, 0.9682], ["As", "1a", 0.3075, 0, 0.8609], ["I", "1b", 0.4881, 0.5, 0.3771], ["Cl", "1a", 0.9654, 0, 0.3336], ["Cl", "1b", 0.808, 0.5, 0.9087]], "relaxed_in": "r²SCAN+rVV10", "starting_structure": "a calculated one, made by putting other elements into a structure from the Materials Project or the Crystallography Open Database and relaxing it with the learned potential PET-OMat"}, "ground_state": {"method": "r²SCAN+rVV10", "program": "our DFT code", "energy_above_hull_meV_per_atom": 15, "magnetic_order": "none"}, "notes_on_the_results": {"notes": ["The rest of the states lies in shells that aren't named, such as most elements' outer s, or in no orbital, as between the atoms. At the conduction-band bottom it is so large that the named shells are a poor description. Most metals' empty p shells aren't projected on, so their neighbours' counts and shares take in part of that weight."]}, "run_times": {"this_property": ["Our DFT code, r²SCAN+rVV10 single point with density of states (7 atoms, 96 k-points, 1,008-point k-mesh for the density of states): 23 s on 16 vCPUs (AMD EPYC)."]}}